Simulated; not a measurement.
{"formula": "CaYAgTe3", "space_group": "Cmcm", "property": "refractive index and optical absorption", "method": {"name": "r²SCAN+rVV10 by independent particles, moved to HSE06's gap, without excitons, local fields, phonons or spin–orbit coupling", "program": "dft", "known_error": "In our tests on 54 crystals with direct gaps over 1.2 eV, it missed the refractive index measured below the gap by 3% on average, while Abbe numbers were about a quarter too high, and absorption near the edge was often only half the measured."}, "notes": ["If p, d or f levels of Te form a band edge, spin–orbit coupling mixes them, which can brighten a weak or forbidden transition, though not one that parity forbids, and can shrink the spread between polarisations.", "The onsets share the error of HSE06's gap. In our tests on 80 compounds of Cu or Ag, HSE06 missed the measured gap by 0.35 eV on average, and was usually too narrow.", "The remaining notes are on the crystal's structure and ground state.", "r²SCAN+rVV10 puts Cu's and Ag's filled d levels too high, so such a compound's gap is typically 0.6 to 1.1 eV too narrow, and can close.", "With spin–orbit coupling a gap in r²SCAN+rVV10 is usually too narrow, so it needn't be nearer the real one than the gap without."], "caution": "Some of these results are doubtful; see the notes after them.", "values": {"refractive_index_at_long_wavelengths": 2.92, "electronic_permittivity": 8.55, "refractive_index_at_589_nm": 3.36, "refractive_index_at_589_nm_by_polarisation": {"along a": 3.3, "along b": 3.46, "along c": 3.31}, "birefringence_at_long_wavelengths": 0.058, "birefringence_at_589_nm": 0.162, "abbe_number": null, "onset_of_direct_absorption_at_1_per_μm_eV": 1.7, "onset_above_band_gap_eV": 0.38, "onset_of_direct_absorption_at_10_per_μm_eV": 2.66, "direct_absorption_at_589_nm_per_μm": 2.4, "efficiency_of_an_ideal_solar_cell_0.5_μm_thick_by_direct_absorption_percent": 19.4}, "structure": {"cell": {"a": 4.303, "b": 14.41, "c": 11.321}, "sites": [["Ag", "4c", 0, 0.4754, 0.25], ["Ca", "4c", 0, 0.7655, 0.25], ["Y", "4a", 0, 0, 0], ["Te", "4c", 0, 0.099, 0.25], ["Te", "8f", 0, 0.3542, 0.0611]], "relaxed_in": "r²SCAN+rVV10", "starting_structure": "a calculated one from the Alexandria database"}, "ground_state": {"method": "r²SCAN+rVV10", "program": "dft", "energy_above_hull_meV_per_atom": 27, "magnetic_order": "none"}, "notes_on_the_results": {"notes": ["Every transition is moved up by 0.38 eV, which makes the least direct gap 1.61 eV, as in HSE06. The band gap in HSE06 is 1.33 eV, and without phonons nothing is absorbed between the two.", "The transition across r²SCAN+rVV10's least direct gap, at Γ, is forbidden or nearly so: its Kane energy 2|p|²/m is under 0.01 eV. The first transition at that point whose mean Kane energy is 1 eV or more lies 0.91 eV higher.", "Some polarisation reaches 1 per μm at 1.68 eV, and at 2.47 eV all of them do, a spread of 0.79 eV. By axis, it is first reached at 1.68 eV along a, 1.95 eV along b and 2.47 eV along c.", "Up to 9 eV, the mean ε₂, smoothed by 0.1 eV, has peaks of 12 at 3.3 eV and 14 at 4.1 eV.", "Light of 589 nm lies above the direct gap, so the index there is the real part of a complex one, which we haven't tested and which can change fast with the wavelength. The mean index rises by 0.5062 from 656 to 486 nm, for an Abbe number of 4.7, which doesn't count, since the crystal absorbs at or near those wavelengths.", "Sunlight (AM1.5G) offers 35.3 mA/cm² above the band gap of 1.33 eV, of which a film 500 nm thick on a mirror, with no reflection at its front, absorbs 20.8 by direct transitions. With only the radiative loss of a perfect absorber with that gap, a film's efficiency would be 19.4%.", "Spin–orbit coupling, which is left out, narrows the least direct gap by 0.24 eV, and may move the onsets by as much. The absorption at 589 nm could then be much stronger."]}, "run_times": {"this_property": ["HSE06 single point with band energies (12 atoms, 81 k-points, bands at 6 k-points): 38 s on 16 vCPUs (AMD EPYC).", "r²SCAN+rVV10 single point with independent-particle optics (12 atoms, 81 k-points, 171 bands, k·p interpolation between the k-points): 69 s on 4 vCPUs (AMD EPYC).", "r²SCAN+rVV10 single point with independent-particle optics (12 atoms, 81 k-points, 1 k-point for the optics, 40 empty bands): 34 s on 4 vCPUs (AMD EPYC).", "Together these used 17 vCPU-minutes."]}}